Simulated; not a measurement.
{"formula": "MgSn(BO3)2", "space_group": "R-3", "property": "band gap under pressure", "method": {"name": "r²SCAN, from cells of slightly less and more volume with the shape and atoms relaxed, at 0 K", "program": "dft", "known_error": "In our tests of r²SCAN on nine mostly stiff crystals without moments, the gap's dE/d ln V was on average 1.0 eV from the measured one and its dE/dP 7 meV per GPa, though a soft crystal's error per GPa can be many times that."}, "notes": ["The slopes leave out spin–orbit coupling, which can change them.", "The remaining notes are on the crystal's structure and ground state.", "The gap in r²SCAN is typically 20 to 30% too narrow, by our tests."], "values": {"gap_slope_with_pressure_meV_per_GPa": 55.3, "gap_slope_with_log_volume_eV": -8.18, "least_direct_gap_slope_with_log_volume_eV": -7.53, "hydrostatic_bulk_modulus_GPa": 148}, "structure": {"cell": {"a": 4.715, "c": 14.937}, "sites": [["Mg", "3a", 0, 0, 0], ["Sn", "3b", 0, 0, 0.5], ["B", "6c", 0, 0, 0.248], ["O", "18f", 0.0024, 0.2932, 0.2485]], "relaxed_in": "r²SCAN", "starting_structure": "a calculated one from the Materials Project"}, "ground_state": {"method": "r²SCAN", "program": "dft", "energy_above_hull_meV_per_atom": 0, "band_gap_eV": 4.68, "band_gap_with_spin_orbit_eV": 4.68, "magnetic_order": "none"}, "notes_on_the_results": {"notes": ["With 2% less and more volume (steps of 0.02 in ln V), and the shape and atoms relaxed, the pressure changes by +3.10 and −2.81 GPa, which is a bulk modulus of 148 GPa. Each 1% of volume changes a by 0.23% and c by 0.54%.", "The r²SCAN gap changes by +166 meV when squeezed and by −161 meV when stretched, so dE/d ln V is −8.18 eV and dE/dP is 55.3 meV per GPa.", "The least direct gap changes by +153 meV when squeezed and by −148 meV when stretched, so its dE/d ln V is −7.53 eV and its dE/dP is 50.9 meV per GPa."]}, "run_times": {"this_property": ["r²SCAN relaxation in a fixed cell, 5 runs (10 atoms, 448 k-points): from 6 s (1 step) to 11 s (5 steps) on 16 vCPUs (AMD EPYC), summing to 41 s.", "r²SCAN single point with band energies, 3 runs (10 atoms, 100 k-points, bands at 38 k-points): 7 s each on 4 vCPUs (AMD EPYC), summing to 21 s.", "Together these used 12 vCPU-minutes."]}}